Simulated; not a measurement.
{"formula": "TiTcRhGe", "space_group": "F-43m", "property": "spin–orbit splittings at the band edges", "method": {"name": "r²SCAN with spin–orbit coupling", "program": "dft", "known_error": "In our tests on 11 semiconductors with no atom heavier than tellurium, r²SCAN's split-off energies were typically 5% under the measured ones (in Carrier and Wei, arXiv:cond-mat/0403409), while its gaps are usually too narrow, and its spin splittings have had only one test against measurement (Sakano et al., arXiv:1205.3005)."}, "notes": ["The bands, and so the gap, were made self-consistent with spin–orbit coupling, with no atom moved.", "Coordinates of k are in the reciprocal axes of the conventional cell.", "The remaining notes are on the crystal's structure and ground state.", "In an intermetallic compound, boride, carbide or silicide of a transition metal, the gap in r²SCAN can be too wide as well as too narrow."], "structure": {"cell": {"a": 6.078}, "sites": [["Ti", "4a", 0, 0, 0], ["Tc", "4c", 0.25, 0.25, 0.25], ["Rh", "4d", 0.75, 0.75, 0.75], ["Ge", "4b", 0.5, 0.5, 0.5]], "relaxed_in": "r²SCAN", "starting_structure": "a calculated one from the Alexandria database"}, "values": {"r²SCAN_gap_without_the_coupling_eV": 0.16, "r²SCAN_gap_with_the_coupling_eV": 0.14, "valence_top_at": "near k = (0.01, 0.01, 0.01)", "conduction_bottom_at": "near k = (0.67, 0, 0)", "valence_split_off_energy_eV": 0.055, "valence_spin_splitting_meV": 7, "conduction_spin_splitting_meV": 0}, "ground_state": {"method": "r²SCAN", "program": "dft", "energy_above_hull_meV_per_atom": 0, "magnetic_order": "none"}, "notes_on_the_results": {"notes": ["Without the coupling, the valence edge at Γ is a threefold level. With it, the edge there is fourfold, counting spins, and a twofold level lies 55 meV lower, which is the split-off energy.", "Without the coupling, the conduction edge isn't a threefold level that lies clear of the other bands, so it gets no split-off energy.", "Spins at the valence edge: the band's two branches lie 6.6 meV apart. The edge lies 0.012 Å⁻¹ from Γ, where time reversal makes them meet, and 2.9 meV higher than the band there. At Γ the level is fourfold, or nearly, so no one linear coefficient describes it. In the directions that were tried, a step of 0.004 Å⁻¹ parts the two levels nearest the gap as an α of up to 0.23 eV Å would, which doesn't count.", "Spins at the conduction edge: the band's two branches lie within 1 meV of each other. The edge is a valley away from the k-points at which time reversal makes them meet, so it has no linear coefficient."]}, "run_times": {"this_property": ["r²SCAN+SOC single point with band energies (4 atoms, 7×7×7 k-mesh, with a search for the band edges over many further k-points): 15 s on 4 vCPUs (Intel Xeon)."]}}